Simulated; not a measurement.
{"step": "Si–H → bare Si + H in a nearby bond, in a cell of charge +1", "site": "a dangling bond on Si, backed by three Si (a centre of the Pb family)", "place": "0.8 Å into the Si from interface 1, Si(001) under Si₂N₂O", "stack": "Si₂N₂O on Si(001)", "series": ["H that leaves one passivated site, to end in a nearby bond (at H119, a dangling bond on Si, backed by three Si (a centre of the Pb family)) in a stack of Si₂N₂O on Si(001), by the charge", "the step X–H → bare X + H in a nearby bond, in a cell of charge +1 (X is the site's own atom), at the dangling bonds in a stack of Si₂N₂O on Si(001)"], "model": "The clean cell has 244 atoms and is 11.5 × 11.5 Å in the plane. It repeats 18 Å of Si and 10 Å of amorphous Si₂N₂O, with no vacuum. In the plane the Si has r²SCAN's lattice constant (a = 5.444 Å). The film is one small, fully bonded network of about 2.9 g/cm³, which stands in for the glass. The channel's atoms with one, two and three bonds to O or N number 2, 6 and 1 at interface 1, and 2, 6 and 1 at interface 2. The cell is one of 48 networks that were annealed by switching bonds under a model of springs, with eight H atoms on chosen sorts of site. The learned potential PET-MAD relaxed the lowest, and r²SCAN chose among eight for a low energy, a clean gap, a small field in the channel and a usual density. The first choice broke bonds as it aged, and this is a later one. The cell was aged until 47 anneals and pushes with PET-MAD proposed nothing that r²SCAN put 0.01 eV lower. r²SCAN then relaxed its atoms and its period. A real interface has many local structures, and this is only one.", "method": "Plane-wave PAW DFT in our DFT code, with waves that fade out about a cutoff of 510 eV and end at 561, the one k-point (¼, ¼, ¼) and 0.01 eV of Gaussian smearing. A model of springs sketched routes for this step, with its possible partners and the sides from which they meet. A learned potential followed those, and proposed 4 routes. The meta-GGA r²SCAN took a single point at each one's top, and relaxed the ends of each, with all atoms free in a fixed lattice. It ran a climbing-image nudged elastic band of five inner images on 3 of them, and the one with about the lowest top is given, with a preference for the named bonds and for low ends. The screened hybrid HSE06 then relaxed that route's ends and band again. The values in the double range-separated hybrid HISS are single points on HSE06's structures. A charge's periodic images are removed by this study's own solution of Komsa and Pasquarello's model for layered dielectrics. A band edge is the bulk's in the same functional, lined up by the potential in its layer. Every functional's start, top and end were solved with a search for lower electronic states. This is one step at one site of one model, and another mechanism can be lower. The energies have no vibrations, tunnelling or temperature.", "known_errors": "Against 10 measured activation energies of H₂'s reaction with dangling bonds and of the H's loss, with zero-point terms, HSE06 was 0.35 eV off on average (16% of their size). That missed our marks, but beat predicting no change between like cases. The others' mean misses were: HISS 0.36 eV (17%), r²SCAN 0.39 eV (18%). At the Si and Ge of a channel, its barriers counted from H₂ in the gas were on average 0.33 eV too low (21%), and its energies to free an H atom 0.48 eV too high (18%). Some of the measured barriers count from H₂ dissolved in the oxide, which could move that first error by 0.1 eV (6%) either way. Those are all in Si, SiGe, SiC or SiO₂, and no other material's, passivant's or step's energy was checked. In 162 cases drawn at random, a wider search from another seed found a top over 0.1 eV lower in r²SCAN for 11, by up to 1.05 eV (65% of its barrier). In 124 cases, VASP's r²SCAN barrier on the same structures differed by 0.01 eV on average (0.9%).", "notes": ["In HSE06, HISS and r²SCAN the start has a hole in the stack's own bands, or on atoms further from the site. Its energy then may depend on this thin cell, so no barrier or reaction energy uses it."], "conventions": "The reaction energy is the end's less the start's. Each is this route's own local minimum, with the reactants or the products side by side, and their lowest form can lie well under it. Atoms keep their numbers in the clean stack, but for added ones and the site's own H, which follow those, and z runs across the layers. Each near atom is given in one periodic image, so a bond may cross the cell's edge. An IAO charge is an atom's charge in our DFT code's intrinsic atomic orbitals. This thin cell's gap is wider than the bulk's, so it can hold a carrier on atoms that it would leave in a thick layer.", "bonds_in_HSE06": {"broken": ["Si100–Si109", "Si115–H245"], "formed": ["Si100–H245", "Si109–H245"]}, "reverse_barrier_eV": {"HSE06": 0.87, "HISS": 0.98, "r²SCAN": 0.86}, "eV over the neutral passivated site alone and a hole at the valence edge of Si": {"top": {"HSE06": 2.18, "HISS": 2.19, "r²SCAN": 2.33}, "end": {"HSE06": 1.31, "HISS": 1.21, "r²SCAN": 1.46}}, "paths": {"HSE06": {"distance_along_it_angstrom": [0.0, 0.73, 1.51, 2.32, 2.95, 3.51, 4.08], "uncorrected_energy_eV": [0.0, 0.44, 1.27, 1.85, 1.42, 1.12, 0.98], "lengths_angstrom": {"Si100–Si109": [2.38, 2.4, 2.4, 2.64, 3.0, 3.17, 3.14], "Si100–H245": [2.96, 2.4, 1.78, 1.55, 1.56, 1.56, 1.59], "Si109–H245": [3.66, 3.07, 2.63, 1.95, 1.64, 1.61, 1.65], "Si115–H245": [1.48, 1.48, 1.56, 1.97, 2.52, 2.91, 3.23]}}, "r²SCAN": {"distance_along_it_angstrom": [0.0, 0.61, 1.22, 1.78, 2.36, 3.18, 4.09], "uncorrected_energy_eV": [0.0, 0.28, 1.11, 1.56, 1.98, 1.43, 1.11], "lengths_angstrom": {"Si100–Si109": [2.38, 2.39, 2.4, 2.42, 2.65, 3.09, 3.13], "Si100–H245": [2.96, 2.5, 2.02, 1.7, 1.55, 1.55, 1.59], "Si109–H245": [3.64, 3.2, 2.76, 2.42, 1.93, 1.61, 1.64], "Si115–H245": [1.48, 1.48, 1.5, 1.59, 1.98, 2.68, 3.22]}}}, "hydrogen's_vibrations_in_r²SCAN": {"moving_atoms_with_all_others_held": ["H245"], "harmonic_modes_per_cm": {"start": [614, 684, 2206], "top": ["616i", 589, 1865], "end": [625, 845, 1890]}, "zero_point_energy_to_add_eV": {"barrier": {"H": -0.065, "D": -0.046}, "reverse_barrier": {"H": -0.056, "D": -0.04}, "reaction_energy": {"H": -0.009, "D": -0.006}}}, "rates": {"about": "Estimates as (kT/h) exp(−barrier/kT), with any zero-point term above, and with no entropy or tunnelling. They are for atoms that already lie as at that end, so the supply of a reactant isn't in them. A barrier under 0.15 eV has none, nor has a path with no top between its ends, or an end that is held or that lies over a dip. The isotope ratio is from the harmonic partition functions of the modes above. An error of 0.1 eV is a factor of 18 at 125 °C, and of 6 at 400 °C.", "reverse at 125 °C": {"log10_per_second": {"HSE06": 2.6, "HISS": 1.2, "r²SCAN": 2.7}, "spread_in_decades": 1.5, "rate_over_that_with_D_for_every_moving_H": 1.7}, "reverse at 400 °C": {"log10_per_second": {"HSE06": 7.1, "HISS": 6.2, "r²SCAN": 7.1}, "spread_in_decades": 0.9, "rate_over_that_with_D_for_every_moving_H": 1.5}}, "electrons_in_HSE06": {"gap of Si, eV": 1.13, "start": {"iao_charges": {"H245": -0.09, "Si115": 0.1, "Si100": -0.08, "Si109": 0.97}, "hirshfeld_spins": {"Si84": 0.02, "Si71": 0.01, "Si15": 0.01, "Si28": 0.01}}, "top": {"iao_charges": {"H245": 0.03, "Si115": -0.01, "Si100": 0.05, "Si109": 1.03}, "hirshfeld_spins": {"Si115": 0.54}, "localised orbitals over the valence edge of Si": [{"eV": -0.52, "spin": "up", "filling": 1.0, "largest_shares": {"Si115": 0.2, "Si116": 0.05, "Si118": 0.04}}, {"eV": 0.85, "spin": "down", "filling": 0.0, "largest_shares": {"Si115": 0.35, "H245": 0.06, "Si100": 0.06}}]}, "end": {"iao_charges": {"H245": -0.17, "Si115": -0.04, "Si100": 0.19, "Si109": 1.17}, "hirshfeld_spins": {"Si115": 0.53}, "localised orbitals over the valence edge of Si": [{"eV": -0.5, "spin": "up", "filling": 1.0, "largest_shares": {"Si115": 0.19, "Si116": 0.05, "Si118": 0.04}}, {"eV": 0.84, "spin": "down", "filling": 0.0, "largest_shares": {"Si115": 0.36, "Si100": 0.08}}]}}, "ends_in_HSE06": {"start": [{"atom": "H245", "bonds_angstrom": {"Si115": 1.476}}, {"atom": "Si115", "bonds_angstrom": {"H245": 1.476, "Si100": 2.347, "Si106": 2.44, "Si118": 2.448}, "bond_angles_degrees": [99.2, 102.9, 109.4, 111.7, 113.0, 118.8]}, {"atom": "Si100", "bonds_angstrom": {"Si92": 2.318, "Si115": 2.347, "Si109": 2.376, "Si93": 2.441}, "bond_angles_degrees": [100.2, 105.1, 107.3, 112.1, 112.8, 118.2]}, {"atom": "Si109", "bonds_angstrom": {"O237": 1.652, "N157": 1.803, "Si100": 2.376, "Si105": 2.452}, "bond_angles_degrees": [99.5, 104.6, 108.6, 111.2, 111.8, 119.2]}], "end": [{"atom": "H245", "bonds_angstrom": {"Si100": 1.59, "Si109": 1.645}, "bond_angles_degrees": [151.4]}, {"atom": "Si115", "bonds_angstrom": {"Si100": 2.323, "Si106": 2.427, "Si118": 2.452}, "bond_angles_degrees": [92.2, 114.2, 120.5]}, {"atom": "Si100", "bonds_angstrom": {"H245": 1.59, "Si115": 2.323, "Si92": 2.341, "Si93": 2.413}, "bond_angles_degrees": [89.2, 104.8, 109.7, 110.7, 116.7, 120.6]}, {"atom": "Si109", "bonds_angstrom": {"O237": 1.627, "H245": 1.645, "N157": 1.736, "Si105": 2.419}, "bond_angles_degrees": [84.7, 93.4, 105.4, 113.8, 115.8, 128.4]}]}, "near_atoms_in_HSE06_angstrom": {"start": {"H245": [-1.45, -0.94, 0.99], "Si100": [0.03, -0.1, -1.44], "Si109": [1.83, 0.35, 0.05], "Si115": [-1.78, 0.14, 0.03], "O237": [1.54, -0.8, 1.2], "N157": [1.72, 2.01, 0.74], "Si118": [-1.74, 2.3, 1.18], "Si92": [-0.02, 1.7, -2.89], "Si93": [0.01, -2.25, -2.59], "Si216": [1.16, 2.26, 2.4], "Si189": [1.77, -2.09, 2.14], "N155": [1.38, 1.02, 3.5], "O236": [-2.23, -3.29, 0.72], "Si105": [3.84, -0.29, -1.2], "Si110": [1.89, 3.57, -0.19], "Si106": [-3.7, -0.4, -1.38], "N161": [0.85, -1.8, 3.65], "N136": [-3.27, -1.28, 2.68], "Si190": [-2.66, -2.84, 2.21], "O239": [-1.39, -3.12, 3.16], "N173": [-3.25, 2.87, 1.8], "O224": [-1.46, -0.8, 4.5], "Si83": [1.96, 1.58, -4.17], "Si89": [-1.94, 1.57, -4.22], "Si95": [3.89, 1.51, -2.77], "N166": [4.15, 0.84, 2.71], "N137": [-5.21, 0.39, 1.34]}, "top, those over 0.1 Å from the start": {"H245": [0.0, 0.0, 0.0], "Si100": [-0.08, -0.18, -1.54], "Si115": [-1.96, 0.17, 0.03], "Si93": [-0.02, -2.35, -2.61], "Si106": [-3.79, -0.41, -1.45]}, "end, those over 0.1 Å from the start": {"H245": [1.18, 0.09, -0.96], "Si100": [-0.27, -0.21, -1.55], "Si109": [2.19, 0.43, 0.3], "Si115": [-1.87, 0.11, 0.11], "Si93": [-0.06, -2.35, -2.64]}}, "other_routes_in_r²SCAN": ["Its top lies 0.07 eV over the given one's.", "Its top lies 0.11 eV over the given one's."], "in_a_second_code_eV": {"about": "r²SCAN single points on the same structures, over the start and uncorrected.", "VASP 6.6.1": {"top": 1.98, "end": 1.12}, "our DFT code": {"top": 1.98, "end": 1.11}}, "run_times": ["r²SCAN relaxation in our DFT code (244 atoms): 43 s on 16 vCPUs (AMD EPYC).", "r²SCAN single point with a search for lower states in our DFT code, 4 runs (244 atoms): 87 to 140 s each on 16 vCPUs (AMD EPYC).", "searches for saddles and their ends with a learned potential, and not DFT (244 atoms): 29 s on one shared H100.", "r²SCAN single point in our DFT code, 4 runs (244 atoms): 88 to 162 s each on 16 vCPUs (AMD EPYC 9755, Intel Xeon, Intel Xeon 6975P-C).", "r²SCAN relaxation of a reaction's end in our DFT code, 8 runs (244 atoms): 97 to 322 s each on 16 vCPUs (AMD EPYC, Intel Xeon).", "r²SCAN elastic band in our DFT code, 3 runs (244 atoms): 2,306 to 3,594 s each on 16 vCPUs (AMD EPYC, Intel Xeon).", "HSE06 relaxation in our DFT code (244 atoms): 251 s on 16 vCPUs (AMD EPYC).", "HSE06 single point with a search for lower states in our DFT code (244 atoms): 364 s on 32 vCPUs (AMD EPYC).", "HSE06 relaxation of a reaction's end in our DFT code, 2 runs (244 atoms): 553 to 643 s each on 16 vCPUs (AMD EPYC, Intel Xeon).", "HSE06 elastic band in our DFT code (244 atoms): 6,048 s on 32 vCPUs (AMD EPYC 9755).", "HSE06 single point with a search for lower states in our DFT code, 3 runs (244 atoms): 33 to 34 s each on one H100.", "HISS single point with a search for lower states in our DFT code, 3 runs (244 atoms): 43 to 58 s each on one H100.", "HISS single point with a search for lower states in our DFT code (244 atoms): 365 s on 32 vCPUs (AMD EPYC).", "r²SCAN displacements of hydrogen in our DFT code, 3 runs (244 atoms): 244 to 426 s each on 16 vCPUs (AMD EPYC, Intel Xeon)."]}